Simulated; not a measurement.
{"formula": "C12H36Br8N6O2Pd3", "space_group": "P-1", "property": "band gap", "method": {"name": "HSE06, without phonons or spin–orbit coupling, but for the values that name the coupling", "program": "dft", "known_error": ""}, "notes": ["If this gap lies between the filled and the empty d levels of Pd, excitations within that shell can absorb light far below it.", "Coordinates of k are in the reciprocal axes of the conventional cell."], "values": {"band_gap_eV": 3.04, "gap_type": "direct", "valence_top_at": "zone-boundary point k = (0, 0.5, 0)", "conduction_bottom_at": "zone-boundary point k = (0, 0.5, 0)", "least_direct_gap_eV": 3.04, "band_gap_with_spin_orbit_eV": 2.97}, "structure": {"cell": {"a": 8.783, "b": 8.847, "c": 11.446, "alpha": 69.16, "beta": 75.57, "gamma": 60.2}, "sites": [["N", "2i", 0.123, 0.526, 0.6963], ["N", "2i", 0.3107, 0.9231, 0.6643], ["N", "2i", 0.4703, 0.3231, 0.8119], ["H", "2i", 0.0435, 0.7076, 0.4158], ["H", "2i", 0.0652, 0.334, 0.1797], ["H", "2i", 0.0355, 0.8724, 0.6495], ["H", "2i", 0.0391, 0.8757, 0.8018], ["H", "2i", 0.0591, 0.4469, 0.7246], ["H", "2i", 0.0767, 0.619, 0.6128], ["H", "2i", 0.116, 0.8306, 0.4204], ["H", "2i", 0.1173, 0.5713, 0.9809], ["H", "2i", 0.1644, 0.3748, 0.9424], ["H", "2i", 0.2163, 1.0216, 0.6032], ["H", "2i", 0.2932, 0.9714, 0.739], ["H", "2i", 0.356, 0.6879, 0.6302], ["H", "2i", 0.3446, 0.704, 0.8944], ["H", "2i", 0.4255, 0.393, 0.9761], ["H", "2i", 0.4053, 0.6872, 0.2144], ["H", "2i", 0.4332, 0.9027, 0.6188], ["H", "2i", 0.4641, 0.4071, 0.1982], ["H", "2i", 0.4894, 0.1984, 0.8707], ["Pd", "1a", 0, 0, 0], ["Pd", "2i", 0.3769, 0.3382, 0.6586], ["C", "2i", 0.0759, 0.6231, 0.7921], ["C", "2i", 0.1024, 0.793, 0.7353], ["C", "2i", 0.1766, 0.5009, 0.9076], ["C", "2i", 0.2958, 0.7489, 0.7084], ["C", "2i", 0.3704, 0.4577, 0.8849], ["C", "2i", 0.3957, 0.6283, 0.8242], ["O", "2i", 0.0171, 0.8013, 0.4535], ["Br", "2i", 0.1257, 0.7151, 0.1649], ["Br", "2i", 0.2831, 0.0133, 0.9466], ["Br", "2i", 0.2797, 0.349, 0.4709], ["Br", "2i", 0.3395, 0.9242, 0.3645]], "relaxed_in": "r²SCAN+rVV10", "starting_structure": "a measured one from the Crystallography Open Database"}, "ground_state": {"method": "r²SCAN+rVV10", "program": "dft", "energy_above_hull_meV_per_atom": 95, "band_gap_eV": 1.83, "magnetic_order": "none"}, "notes_on_the_results": {"notes": ["The conduction bands are as low at the zone-boundary point k = (0, 0, 0.5), to within 0.01 eV.", "The gap with spin–orbit coupling is HSE06's, less the 0.07 eV that the coupling takes from the gap in r²SCAN on this structure."]}, "run_times": {"this_property": ["HSE06 single point with band energies (67 atoms, 12 k-points, bands at 7 k-points): 51 s on 32 vCPUs (Intel Xeon).", "r²SCAN single point, 2 runs (67 atoms): 10 s (18 k-points) and 32 s (75 k-points) on 16 vCPUs.", "r²SCAN single point with band energies, 3 runs (67 atoms, 18 k-points): from 17 s (bands at 15 k-points) to 51 s (bands at 96 k-points) on 16 vCPUs (AMD EPYC), summing to 92 s.", "r²SCAN+SOC single point with band energies (67 atoms, 18 k-points, with a search for the band edges over many further k-points): 35 s on 16 vCPUs (AMD EPYC).", "Together these used 72 vCPU-minutes.", "Of these, the runs added for a study of the band edges with spin–orbit coupling (methods run: r²SCAN, r²SCAN+SOC) used 45 vCPU-minutes.", "A calculation may also rest on runs that weren't added for it."]}}